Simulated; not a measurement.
{"formula": "AgCu2PSe4", "space_group": "I-42m", "property": "point defect", "of": {"defect": "interstitial Ag"}, "method": {"name": "r²SCAN supercell at one k-point, searched from several starting structures in PBEsol, corrected for its size, and set against HSE06's band edges", "program": "VASP 6.6.1, with our DFT code for the band edges and the permittivity, and pydefect 0.10.1 for the correction", "known_error": "This sort of defect wasn't checked systematically, but donors' levels deeper than 0.1 eV were 0.4 eV from measured ones on average, and anion vacancies' 0.6 eV; formation energies were 0.5 eV off for Schottky and Frenkel pairs, nearly all in halides, and a like calculation of neutral oxygen vacancies was 0.8 eV off."}, "notes": ["Where Ag has a partly filled d or f shell, its levels are less sure, since r²SCAN misplaces such a shell.", "The remaining notes are on the crystal's structure and ground state.", "r²SCAN puts Cu's and Ag's filled d levels too high, so such a compound's gap is typically 0.6 to 1.1 eV too narrow, and can close."], "caution": "Some of these results are doubtful; see the notes after them.", "structure": {"cell": {"a": 5.788, "c": 10.389}, "sites": [["Ag", "2a", 0, 0, 0], ["Cu", "4d", 0, 0.5, 0.25], ["P", "2b", 0, 0, 0.5], ["Se", "8i", 0.2214, 0.2214, 0.3693]], "relaxed_in": "r²SCAN", "starting_structure": "a calculated one from the Alexandria database"}, "values": {"host_band_gap_eV": 1.25, "stable_charges": [1, -1], "further_charges_may_be_stable": true, "transition_levels": [{"charges": "+1/-1", "above_valence_band_eV": 1.22, "below_conduction_band_eV": 0.03}], "formation_energy_with_fermi_level_at_valence_band_top_eV": {"+1": 0.61, "-1": 3.05}, "formation_energy_with_fermi_level_in_mid_gap_eV": 1.24, "growth_for_these_energies": {"favours_the_defect": "most", "chemical_potentials_from_elements_at_0_K_eV": {"Ag": -0.19}, "in_equilibrium_with": ["solid Ag₂PSe₃ from the Materials Project", "solid Cu₃PSe₄ from the Materials Project", "solid Ag₇PSe₆ from the Materials Project"]}, "opposite_growth": {"chemical_potentials_from_elements_at_0_K_eV": {"Ag": -0.31}, "in_equilibrium_with": ["elemental Se", "solid Ag₂PSe₃ from the Materials Project", "solid Cu₃PSe₄ from the Materials Project"], "adds_to_formation_energy_eV": 0.12}}, "ground_state": {"method": "r²SCAN", "program": "our DFT code", "energy_above_hull_meV_per_atom": 0, "magnetic_order": "none"}, "notes_on_the_results": {"notes": ["Charges from +3 to −1 were calculated, in a supercell of 48 atoms whose images lie 10.5 Å apart. There, at one mean-value k-point, away from Γ, VASP relaxed ten defect structures with PBEsol, and then, with r²SCAN, the best at each charge that the defect held. A relaxation stops, often at its first step in the second functional, once it is predicted to gain under 4 meV more in the first or 8 meV in the second, and that gain is counted. One that runs out of steps may have up to 50 meV left. The size correction (after Kumagai and Oba) uses a static permittivity of 12.1 to 12.3 by axis, from our DFT code's perturbation theory with r²SCAN. That functional gives this crystal a direct gap of only 0.53 eV, so the permittivity is a rough one, from a coarse k-mesh that avoids the points of high symmetry.", "Aligned by the mean electrostatic potential, HSE06's valence-band top lies 0.52 eV below r²SCAN's, and its conduction-band bottom 0.21 eV above r²SCAN's, whose gap is 0.53 eV with the supercell's settings. Unless it is said below, a deep level stays put while those edges move, so its depth changes by that edge's shift.", "The level (+1/−1) takes more than one electron at once, but there the charge 0 lies 0.02 eV higher by a hydrogen-like estimate, so near that a negative U isn't shown.", "At a charge of +1, it has 4 Se at 2.62 to 2.92 Å, 2 Cu at 2.68 to 2.74 Å and 1 Ag at 2.72 Å, and one Ag atom has moved 1.6 Å away from it. At a charge of −1, it has 2 P at 2.50 to 3.03 Å, 2 Cu at 2.69 Å, 4 Se at 2.70 to 2.90 Å and 2 Ag at 2.82 Å.", "From its element at 0 K, whatever else that would form, it costs 0.19 eV less.", "The level (+1/−1) lies so near the conduction-band bottom that the charge −1 may not be stable. Only its likeliest places were calculated, so a lower one may have been missed. Only the nearest neighbours are listed, so longer bonds may be left out."]}, "run_times": {"this_property": ["Our DFT code, r²SCAN single point (8 atoms, 75 k-points): 7 s on 4 vCPUs (AMD EPYC).", "Our DFT code, HSE06 single point with band energies (8 atoms, 5×5×5 k-mesh, bands at 4 k-points): 80 s on 16 vCPUs (AMD EPYC).", "Our DFT code, r²SCAN single point with band energies (8 atoms, 5×5×5 k-mesh, bands at 4 k-points): 10 s on 4 vCPUs (AMD EPYC).", "Our DFT code, r²SCAN DFPT permittivity and Born charges with their ground state (8 atoms, 75 k-points): 11 min on 4 vCPUs (AMD EPYC).", "Our DFT code, r²SCAN DFPT Γ-point phonons with their ground state (8 atoms, 75 k-points): 11 min on 16 vCPUs (AMD EPYC).", "pydefect, finite-size charge corrections, 10 runs: 2 to 3 s each on 4 vCPUs (AMD EPYC), summing to 25 s.", "Its runs, timed or not, include those on the perfect crystal, and any on an element, but not those behind its hull of competing phases."]}}